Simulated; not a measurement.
{"formula": "Cu2MgGeTe4", "space_group": "I-42m", "property": "point defect", "of": {"defect": "Zn on Cu's site"}, "method": {"name": "r²SCAN+rVV10 supercell at one k-point, searched from several starting structures in PBEsol, corrected for its size, and set against HSE06's band edges", "program": "VASP 6.6.1, with our DFT code for the band edges and the permittivity, and pydefect 0.10.1 for the correction", "known_error": "Twenty donors' levels were 0.15 eV from measured ones on average, but the seven deeper than 0.1 eV were 0.4 off and the worst 1.4; formation energies were 0.5 eV off for Schottky and Frenkel pairs, nearly all in halides, and a like calculation of neutral oxygen vacancies was 0.8 eV off."}, "notes": ["Only the nearest neighbours are listed, so longer bonds may be left out.", "The remaining notes are on the crystal's structure and ground state.", "The ground state's two gaps alone don't show whether spin–orbit coupling has inverted the bands.", "r²SCAN+rVV10 puts Cu's and Ag's filled d levels too high, so such a compound's gap is typically 0.6 to 1.1 eV too narrow, and can close.", "With spin–orbit coupling a gap in r²SCAN+rVV10 is usually too narrow, unless the bands are inverted, so it needn't be nearer the real one than the gap without."], "caution": "Some of these results are doubtful; see the notes after them.", "values": {"host_band_gap_eV": 0.88, "stable_charges": [1, 0], "transition_levels": [{"charges": "+1/0", "above_valence_band_eV": 0.85, "below_conduction_band_eV": 0.03, "kind": "shallow donor"}], "formation_energy_with_fermi_level_at_valence_band_top_eV": {"+1": -0.05, "0": 0.8}, "formation_energy_with_fermi_level_in_mid_gap_eV": 0.39, "growth_for_these_energies": {"favours_the_defect": "most", "chemical_potentials_from_elements_at_0_K_eV": {"Zn": -0.98, "Cu": -0.18}, "in_equilibrium_with": ["the phases into which the crystal would decompose, in its place", "solid GeTe from Alexandria", "solid Cu₃GeTe₄ (structure by analogy)", "solid ZnTe from the Materials Project"]}}, "structure": {"cell": {"a": 6.142, "c": 11.887}, "sites": [["Cu", "4d", 0, 0.5, 0.25], ["Mg", "2a", 0, 0, 0], ["Ge", "2b", 0, 0, 0.5], ["Te", "8i", 0.2379, 0.2379, 0.3636]], "relaxed_in": "r²SCAN+rVV10", "starting_structure": "a calculated one from the Alexandria database"}, "ground_state": {"method": "r²SCAN+rVV10", "program": "our DFT code", "energy_above_hull_meV_per_atom": 31, "magnetic_order": "none"}, "notes_on_the_results": {"notes": ["Charges from +1 to −1 were calculated, in a supercell of 48 atoms whose images lie 11.4 Å apart. There, at one mean-value k-point, away from Γ, VASP relaxed ten defect structures with PBEsol, and then, with r²SCAN+rVV10, the best at each charge that the defect held. A relaxation stops, often at its first step in the second functional, once it is predicted to gain under 4 meV more in the first or 8 meV in the second, and that gain is counted. One that runs out of steps may have up to 50 meV left. The size correction (after Kumagai and Oba) uses a static permittivity of 11.1 to 12.3 by axis, from our DFT code's perturbation theory with r²SCAN. That functional gives this crystal a direct gap of only 0.43 eV, so the permittivity is a rough one, from a coarse k-mesh that avoids the points of high symmetry.", "Aligned by the mean electrostatic potential, HSE06's valence-band top lies 0.41 eV below r²SCAN+rVV10's, and its conduction-band bottom 0.10 eV above r²SCAN+rVV10's, whose gap is 0.36 eV with the supercell's settings. These values leave out spin–orbit coupling, which narrows the ground state's gap by 0.15 eV. Unless it is said below, a deep level stays put while those edges move, so its depth changes by that edge's shift.", "The level (+1/0) is shallow: no deeper state of its electron was found by a search that began in PBEsol, and a hydrogen-like model with a calculated band mass of 0.31 free-electron masses binds it by roughly 0.032 eV.", "At a charge of +1, it has 4 Te at 2.65 Å, where Cu had 4 Te at 2.56 Å.", "These energies put the crystal 31 meV per atom above its competing phases of other formulas, so it is taken as level with them, which narrows the chemical potentials' range or fixes them.", "At a charge of −1 the extra electrons spread widely from each of the search's usual starting structures that settled in PBEsol, whose conduction band lies too low. So four distorted starting structures were relaxed again at a k-point where that band lies 0.22 eV higher. None gave a settled structure with those electrons localised in the gap. A DX centre isn't ruled out.", "With the Fermi level less than 0.05 eV above the valence-band top its energy is below zero, so it would form until it had pushed the Fermi level back."]}, "run_times": {"this_property": ["Our DFT code, r²SCAN single point, 2 runs (8 atoms): 12 s (75 k-points) and 17 s (200 k-points) on 4 vCPUs (Intel Xeon 6975P-C).", "Our DFT code, r²SCAN single point with band energies, 3 runs (8 atoms): from 18 s (75 k-points, bands at 4 k-points) to 72 s (5×5×5 k-mesh, bands at 70 k-points) on 4 vCPUs, summing to 1.9 min.", "Our DFT code, HSE06 single point with band energies (8 atoms, 75 k-points, bands at 2 k-points): 58 s on 16 vCPUs (AMD EPYC).", "Our DFT code, HSE06 single point (8 atoms, 75 k-points): 30 s on 16 vCPUs (AMD EPYC).", "Our DFT code, r²SCAN DFPT permittivity and Born charges with their ground state (8 atoms, 32 k-points): 7.1 min on 4 vCPUs (Intel Xeon 6975P-C).", "Our DFT code, r²SCAN DFPT Γ-point phonons with their ground state (8 atoms, 32 k-points): 16 min on 4 vCPUs (AMD EPYC 9R45).", "pydefect, finite-size charge corrections, 9 runs: 2 to 4 s each on 4 vCPUs (AMD EPYC), summing to 25 s.", "Its runs, timed or not, include those on the perfect crystal, and any on an element, but not those behind its hull of competing phases."]}}